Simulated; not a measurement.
{"formula": "LiV(PO4)F", "space_group": "P-1", "property": "effective masses", "method": {"name": "r²SCAN+U without spin–orbit coupling or phonons, as the bare bands' conductivity masses, averaged over each edge's carriers at 300 K", "program": "The DFT code and BoltzTraP2 26.3.1"}, "notes": ["A carrier's mass is the harmonic mean over directions.", "The distance to the next band is the least at one k-point, among the states within 0.1 eV of the edge.", "The moments are held in their order, which a real crystal may have lost at 300 K. Another order, even of nearly the same energy, can halve or double a heavy mass.", "Values are capped at 50 mₑ. A heavier mass is only rough, and the interpolation's noise can make it far too light.", "These masses can depend strongly on the U, and with the same U two codes differed by a quarter in one of our tests. Real carriers in such a crystal may hop as small polarons, which are left out.", "The remaining notes are on the crystal's structure and ground state.", "A crystal with this formula and space group has been made, but this one began from another, predicted structure, and needn't have the same arrangement of atoms.", "In our tests on oxides, the gap in r²SCAN with a U missed measured ones by 0.5 eV on average, and was about as often too wide as too narrow.", "r²SCAN+U can choose the wrong magnetic order, or give one to a crystal that really has none."], "caution": "Some of these results are doubtful; see the notes after them.", "structure": {"cell": {"a": 5.159, "b": 5.333, "c": 7.315, "alpha": 108, "beta": 107.87, "gamma": 98.78}, "sites": [["Li", "2i", 0.2827, 0.6332, 0.2965], ["V", "1a", 0, 0, 0], ["V", "1b", 0, 0, 0.5], ["P", "2i", 0.3199, 0.6505, 0.7468], ["O", "2i", 0.0946, 0.6672, 0.8441], ["O", "2i", 0.2711, 0.7921, 0.5891], ["O", "2i", 0.3064, 0.3484, 0.6327], ["O", "2i", 0.3809, 0.2278, 0.0866], ["F", "2i", 0.1124, 0.9077, 0.2541]], "relaxed_in": "r²SCAN+U (U = 1 eV on V)", "starting_structure": "a calculated one from the Open Quantum Materials Database"}, "values": {"electron_mass_mₑ": 33, "electron_masses_by_direction_mₑ": {"at 7° from b": 15, "at 7° from the normal to the bc plane": "over 50", "at 13° from c": "over 50"}, "electron_density_of_states_mass_mₑ": 18, "effective_density_of_conduction_states_at_300_K_per_cm3": 2e+21, "distance_to_the_next_conduction_band_of_its_spin_eV": 0.0, "hole_mass_mₑ": "over 50", "hole_masses_by_direction_mₑ": {"at 4° from [101]": "over 50", "at 22° from [10−1]": "over 50", "at 5° from the normal to the ac plane": "over 50"}, "hole_density_of_states_mass_mₑ": 25, "effective_density_of_valence_states_at_300_K_per_cm3": 3.1e+21, "distance_to_the_next_valence_band_of_its_spin_eV": 0.13}, "ground_state": {"method": "r²SCAN+U", "program": "dft", "energy_above_hull_meV_per_atom": 0, "magnetic_order": "antiferromagnetic"}, "notes_on_the_results": {"notes": ["Electrons: 14.9 mₑ at 7° from b, 62 at 7° from the normal to the bc plane and 150 at 13° from c, with a harmonic mean of 33.3. Their density-of-states mass, with all bands and valleys, is 18.2 mₑ. At the edge's own wavevector, the next band of its spin lies 0.09 eV higher. Among the states within 0.1 eV of the edge, that vertical distance falls to zero.", "Holes: 70 mₑ at 4° from [101], 180 at 22° from [10−1] and 790 at 5° from the normal to the ac plane, with a harmonic mean of 140. Their density-of-states mass, with all bands and valleys, is 25.0 mₑ. At the edge's own wavevector, the next band of its spin lies 0.15 eV lower. Among the states within 0.1 eV of the edge, that vertical distance falls to about 0.13 eV.", "The gap of these bands, 1.73 eV, is well under HSE06's, 3.37, but HSE06 can overstate the gaps of such compounds, so either may be the nearer.", "The magnetic cell is twice as large as the crystal's primitive cell. That folds the bands, so the next band can be the same one, brought from another wavevector."], "on_the_method": {"known_error": "We have no test on magnets or on bands as narrow as its electrons' and holes', whose masses depend strongly on the functional and the U, and whose real carriers often hop as small polarons."}}, "run_times": {"this_property": ["r²SCAN+U single point with band energies, 4 runs (32 atoms, 120 k-points, spin-polarised): from 38 s (bands at 81 k-points) to 4.6 min (bands at 320 k-points) on 16 vCPUs, summing to 10 min.", "BoltzTraP2, band interpolation and Boltzmann transport (32 atoms, 12 bands, 126 irreducible k-points): 7 s on 4 vCPUs (AMD EPYC).", "Together these used 2.8 vCPU-hours."]}}